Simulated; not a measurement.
{"title": "HCl breaking the Ge–Ge dimer bond of (*Ge)₂(*GeCl)GeCl, on Ge(100)-(2×1), with one Cl on each dimer atom", "sort": "cleavage of a dimer bond", "process": "chemical etching, by neutral molecules or atoms in a vacuum, with no ions, light or solvent", "equation": "(*Ge)₂(*GeCl)GeCl + HCl(g) → (*Ge)₂GeCl₂ + *GeHCl", "notation": "A star marks an atom that is bound to the rest of the solid, a dot a dangling bond, and (g) one molecule or atom in the gas.", "surface": "Ge(100)-(2×1), with one Cl on each dimer atom.", "molecules": ["HCl, hydrogen chloride"], "series": [{"series": "A molecule breaks one of a surface atom's bonds (the proton's relay: none; the surface: Ge(100)-(2×1), with one Cl on each dimer atom; the site: 1; the bond: to *GeCl (a dimer bond); the atom's end groups: Cl; the atom's bonds to the solid: 3)", "what_changes": "the etchant", "here": "HCl"}, {"series": "A molecule breaks one of a surface atom's bonds (the etchant: HCl; the proton's relay: none; the surface: Ge(100)-(2×1), with one Cl on each dimer atom; the site: 1; the atom's end groups: Cl; the atom's bonds to the solid: 3; the kind of bond: one to the solid)", "what_changes": "the bond", "here": "to *GeCl (a dimer bond)"}, {"series": "A molecule breaks one of a surface atom's bonds (the etchant: HCl; the proton's relay: none; the atom's end groups: Cl; the atom's bonds to the solid: 3; the kind of bond: one to the solid)", "what_changes": "the surface and its site, and where an atom has unlike bonds the one that breaks", "here": "Ge(100)-(2×1), with one Cl on each dimer atom; site 1; (*Ge)₂(*GeCl)GeCl; bond to *GeCl (a dimer bond)"}, {"series": "A molecule breaks one of a surface atom's bonds (the etchant: HCl; the proton's relay: none; the surface: Ge(100)-(2×1), with one Cl on each dimer atom; the site: 1; the atom's end groups at first: Cl; the kind of bond: one to the solid; the earlier steps' gas: HCl)", "what_changes": "the number of earlier steps on that atom, and where an atom has unlike bonds the one that breaks", "here": "0, (*Ge)₂(*GeCl)GeCl, bond to *GeCl (a dimer bond)"}, {"series": "A molecule breaks one of a surface atom's bonds (the etchant: HCl; the proton's relay: none; the surface: Ge(100)-(2×1), with one Cl on each dimer atom; the site: 1; the atom's end groups at first: Cl; the kind of bond: one to the solid; the earlier steps' gas: Cl₂)", "what_changes": "the number of earlier steps on that atom, and where an atom has unlike bonds the one that breaks", "here": "0, (*Ge)₂(*GeCl)GeCl, bond to *GeCl (a dimer bond)"}, {"series": "A molecule breaks one of a surface atom's bonds (the etchant: HX; the proton's relay: none; the surface: Ge(100)-(2×1), with one X on each dimer atom; the site: 1; the bond: to *GeX (a dimer bond); the atom's end groups: X; the atom's bonds to the solid: 3)", "what_changes": "the halogen X", "here": "Cl"}], "method": {"slab": "The slab was cut from the bulk crystal, with 7 atomic layers and an H-capped back. The lowest 2 layers and their H are held. For this record DFT relaxed all but the 32 held atoms of the slab's 80 (Ge₅₆H₁₆Cl₈), in a periodic cell of 11.31 by 11.31 Å at 90° (1.28 nm²) that is 27.5 Å high.", "dft": "Plane-wave PAW DFT, with a cutoff of 510 eV (around which the plane waves fade out), a 2×2 mesh of k-points shifted from Γ by 0.5 and 0.5 of a step, Gaussian smearing of 0.01 eV and a dipole correction. Each gas is one molecule in a box, at the same cutoff. Structures were converged on r²SCAN+rVV10's own forces, to 0.03 eV/Å unless a doubt says otherwise, by our optimiser, in which a learned potential only chooses the next point. Each energy is then a single point with a search for lower electronic states, magnetic ones included. The values in HSE06-D3(BJ), rev-vdW-DF2 and RPBE are such single points on r²SCAN+rVV10's structures, and not those methods' own minima or saddles. RPBE has no dispersion term, so can put a state that dispersion binds, as it does a large adsorbed molecule, far too high.", "search": "Paths were searched with the potential PET-MAD (PET-MAD-S 1.6, learned from r²SCAN without spin), with D3(BJ) added. From 1 choice of reacting atoms it relaxed 99 poses with the bonds half made, tried to climb from 5 of them to saddles, and drove the bonds from 10 other starts, and found 7 paths, repeats included. 2 of the lowest paths were then tried in DFT. The record gives one that runs downhill from the gas if there is one, and otherwise the lowest, preferring those without side reactions. Each saddle has a negative curvature in DFT, and was followed down on both sides. A lower path, or another reaction altogether, may exist. Any barrier between the gas and the path's start wasn't searched for in DFT. Beside those counts, a second search from 25 new starts, with another learned potential, offered DFT one further path.", "clusters": "A value “on a cluster” is the slab's in HSE06-D3(BJ), plus the named method's less HSE06-D3(BJ)'s on H13Cl3Ge9, which is cut from each structure around the reacting atoms, with H on its 12 cut bonds. A gas is its own cluster. Those runs are the DFT code's, all-electron and scalar-relativistic, with the functionals in x2c-TZVPPall with added diffuse functions, and with no counterpoise correction. Whatever the cluster leaves out, such as most of a molecule's binding by dispersion, stays the hybrid's. As a test of the cut, the change from r²SCAN+rVV10 to HSE06-D3(BJ) in the barrier differs by 0.01 eV between cluster and slab, or 1% of that value. The lowest product has a cluster of its own, around its reacting atoms and any other changed bonds, which is cut from the surface before the step too. No test of that cut is given.", "zero_point_terms": "They are harmonic, from the vibrations of 10 atoms at and around the reacting bonds, with all the others held.", "warnings": "The optimiser's points go through the program's interface for dynamics, which can warn of a trajectory's energy whenever the search jumps to an unrelated structure. A real change of electronic state at a given structure shows against its single point, and is then listed as a doubt."}, "known_errors": ["Where 17 saddles from the same search were set against experiments, mostly for small molecules on silicon and metals, r²SCAN+rVV10's energy from the gas was off by 0.38 eV on average (70% of their mean size), and too low in 16. Against seven measured activation energies of eliminations from silanes, halodisilanes and germanes in the gas, r²SCAN+rVV10 with zero-point terms was off by 0.18 eV on average (8%), and missed our mark on the changes between like reactions (0.28 eV off, or about 100% of their mean size). On those molecules ωB97M-V (7%) and CCSD(T) (5%) met our marks. The highest step of one atom's removal didn't predict the measured activation energies of eight whole etches of Si and SiO₂, and missed our mark. Three of those, all by halogens or their atoms, had a stage for which no path to a stable product was found, and the other five were off by 0.8 eV on average (about 80%).", "In a random 44 steps with a whole barrier, a harder search from another seed moved that by a mean 0.04 eV (3%), and lowered no highest saddle by over 0.05 eV, but in two it found only a barrier 0.3 or 0.5 eV (5 or 48%) higher. Of eight with a partial or stray path, it lowered one by 1.05 eV (75% of those barriers' mean). Of 11 with no barrier, it gave a saddle in one. ", "Energies are electronic ones, extrapolated to no smearing, with no zero-point, thermal or entropy terms and no spin–orbit coupling. They hold for this slab and coverage, and the slab's size wasn't varied for this case."], "reacting_bonds": {"mechanism_searched": "The reacting Ge atom gains Cl, and the Ge atom from which it parts gains H.", "site_and_mechanism": "directly", "bonds_to_form": ["Ge49–Cl81", "Ge52–H82"], "bonds_to_break": ["Cl81–H82", "Ge49–Ge52"]}, "outcome": "One saddle was found on the path.", "values": [{"quantity": "barrier", "definition": "The energy of the saddle less that of the path's start.", "eV": {"r²SCAN+rVV10": 1.5, "HSE06-D3(BJ)": 1.61, "rev-vdW-DF2": 1.37, "RPBE": 1.98, "ωB97M-V on a cluster": 1.76}, "agreement": "The slab's 3 methods with dispersion span 0.24 eV, or 16% of r²SCAN+rVV10's value.", "zero_point_term_to_add_eV": {"r²SCAN+rVV10": -0.06}}, {"quantity": "saddle's energy from the gas", "definition": "The energy of the saddle less that of the reactants apart. It's negative where the saddle lies below the gas's level.", "eV": {"r²SCAN+rVV10": 1.35, "HSE06-D3(BJ)": 1.44, "rev-vdW-DF2": 1.23, "RPBE": 2.03, "ωB97M-V on a cluster": 1.61}, "agreement": "The slab's 3 methods with dispersion agree on the sign, and span 0.21 eV, or 16% of r²SCAN+rVV10's value. RPBE, without dispersion, has the same sign as r²SCAN+rVV10.", "zero_point_term_to_add_eV": {"r²SCAN+rVV10": -0.03}}, {"quantity": "reverse barrier", "definition": "The energy of the saddle less that of the path's end.", "eV": {"r²SCAN+rVV10": 1.25, "HSE06-D3(BJ)": 1.32, "rev-vdW-DF2": 1.01, "RPBE": 1.01, "ωB97M-V on a cluster": 1.53}, "agreement": "The slab's 3 methods with dispersion span 0.31 eV, or 25% of r²SCAN+rVV10's value.", "zero_point_term_to_add_eV": {"r²SCAN+rVV10": -0.09}}, {"quantity": "largest rise", "definition": "Each method's own largest rise from one state to a later one, between the reactants and the products, among the states that it calculated. In r²SCAN+rVV10 it's from the path's start to the saddle.", "eV": {"r²SCAN+rVV10": 1.5, "HSE06-D3(BJ)": 1.61, "rev-vdW-DF2": 1.37, "RPBE": 2.03, "ωB97M-V on a cluster": 1.76}, "agreement": "The slab's 3 methods with dispersion span 0.24 eV, or 16% of r²SCAN+rVV10's value.", "zero_point_term_to_add_eV": {"r²SCAN+rVV10": -0.06}}, {"quantity": "adsorption energy", "definition": "The energy of the path's start less that of the reactants apart. It's negative where the gas binds, before it reacts. Only places near the reacting sites were searched.", "eV": {"r²SCAN+rVV10": -0.15, "HSE06-D3(BJ)": -0.17, "rev-vdW-DF2": -0.13, "RPBE": 0.05, "ωB97M-V on a cluster": -0.15}, "agreement": "The slab's 3 methods with dispersion agree on the sign, and span 0.04 eV, or 27% of r²SCAN+rVV10's value. RPBE, without dispersion, has the opposite sign to r²SCAN+rVV10.", "zero_point_term_to_add_eV": {"r²SCAN+rVV10": 0.02}}, {"quantity": "reaction energy", "definition": "The energy of the path's end less that of the reactants apart. It's negative where the step releases energy. The product is the minimum in which this path ends, and may not be the lowest.", "eV": {"r²SCAN+rVV10": 0.1, "HSE06-D3(BJ)": 0.12, "rev-vdW-DF2": 0.22, "RPBE": 1.02, "ωB97M-V on a cluster": 0.08}, "agreement": "The slab's 3 methods with dispersion agree on the sign, and span 0.12 eV. RPBE, without dispersion, has the same sign as r²SCAN+rVV10.", "zero_point_term_to_add_eV": {"r²SCAN+rVV10": 0.05}}, {"quantity": "reaction energy to the lowest product found", "definition": "The same equation's energy, to the lowest product found, which was built from another form of it by exchanging the places of unlike groups on one or two atoms, and relaxed by DFT. No path to that product was calculated. This case's series take this value. Its route or site: directly. In it Ge49 is bonded to Cl73, Cl81, Ge42 and Ge41; Ge52 is bonded to H82, Cl76, Ge44 and Ge45; Cl81 is bonded to Ge49; H82 is bonded to Ge52.", "eV": {"r²SCAN+rVV10": -0.19, "HSE06-D3(BJ)": -0.16, "rev-vdW-DF2": -0.05, "RPBE": 0.8, "ωB97M-V on a cluster": -0.26}, "agreement": "The slab's 3 methods with dispersion agree on the sign, and span 0.14 eV, or 74% of r²SCAN+rVV10's value. RPBE, without dispersion, has the opposite sign to r²SCAN+rVV10."}], "rate_constants": {"about": "log₁₀ of rates in s⁻¹ over one saddle at one site, by harmonic transition-state theory. Each takes its method's energies, and r²SCAN+rVV10's quantum vibrations of the atoms that the zero-point terms cover, with those under 50 cm⁻¹ raised to that. The spread is that of the methods with dispersion. It isn't the whole error, since tunnelling, other paths, anharmonic motion and the other atoms' entropy are left out. None is given where a barrier is too low for the theory, or from a molecule that the method binds by under 3kT. They haven't been checked against measurements, and aren't rates of growth or etching.", "tables": [{"of": "From the gas over the saddle. It's for a free site and an ideal gas at 1 Torr, and holds while adsorbed molecules mostly desorb again. None is given where they would mostly fill the site.", "rates": [{"celsius": 25, "log10_per_second": {"r²SCAN+rVV10": -19.3, "HSE06-D3(BJ)": -20.9, "rev-vdW-DF2": -17.4, "RPBE": -30.8, "ωB97M-V on a cluster": -23.8}, "spread_in_decades": 6.4}, {"celsius": 250, "log10_per_second": {"r²SCAN+rVV10": -9.7, "HSE06-D3(BJ)": -10.7, "rev-vdW-DF2": -8.7, "RPBE": -16.3, "ωB97M-V on a cluster": -12.3}, "spread_in_decades": 3.6}, {"celsius": 600, "log10_per_second": {"r²SCAN+rVV10": -4.5, "HSE06-D3(BJ)": -5.1, "rev-vdW-DF2": -3.9, "RPBE": -8.4, "ωB97M-V on a cluster": -6.1}, "spread_in_decades": 2.2}]}, {"of": "From the path's start over the saddle. The molecule can desorb instead, so this doesn't rank gases by how readily they react.", "rates": [{"celsius": 25, "log10_per_second": {"r²SCAN+rVV10": -12.7, "HSE06-D3(BJ)": -14.6, "rev-vdW-DF2": -10.5, "RPBE": null, "ωB97M-V on a cluster": -17.1}, "spread_in_decades": 6.6}, {"celsius": 250, "log10_per_second": {"r²SCAN+rVV10": null, "HSE06-D3(BJ)": -3.4, "rev-vdW-DF2": null, "RPBE": null, "ωB97M-V on a cluster": null}}]}, {"of": "Backwards from the path's end over the saddle.", "rates": [{"celsius": 25, "log10_per_second": {"r²SCAN+rVV10": -6.7, "HSE06-D3(BJ)": -7.9, "rev-vdW-DF2": -2.7, "RPBE": -2.6, "ωB97M-V on a cluster": -11.5}, "spread_in_decades": 8.8}, {"celsius": 250, "log10_per_second": {"r²SCAN+rVV10": 2.0, "HSE06-D3(BJ)": 1.3, "rev-vdW-DF2": 4.3, "RPBE": 4.3, "ωB97M-V on a cluster": -0.8}, "spread_in_decades": 5.1}, {"celsius": 600, "log10_per_second": {"r²SCAN+rVV10": 6.6, "HSE06-D3(BJ)": 6.2, "rev-vdW-DF2": 8.0, "RPBE": 8.0, "ωB97M-V on a cluster": 5.0}, "spread_in_decades": 3.0}]}]}, "states": {"about": "All of these are r²SCAN+rVV10's, unless a key names another method. An atom's number is its place in the cell, and a bonded neighbour is any atom within about 1.3 times the sum of the covalent radii, which at a saddle can be a mere contact. Energies count from the surface before the step, with any arriving gas far away. An imaginary wavenumber is from DFT's curvature along a direction that the optimiser's model gave, so its size is a lower limit. Stiff vibrations are the harmonic ones above 1300 cm⁻¹, of the atoms around the reacting bonds alone. Bader's charges are left out where their basins were doubtful, and on a slab with covalent bonds between like atoms, where their signs can mislead. Löwdin's are on another scale, and are too positive by the electrons that their orbitals miss, as their mean shows. A slab's gap and edges are those of the whole thin slab at its k-points, surface states and underside included, so they aren't the material's own. Those points omit Γ, so they can overstate even the slab's gap, and serve only to compare states. Where a molecule has no bound empty level, its LUMO is a state of its box. The dipole is the whole cell's, and is positive where its positive end is on top.", "in_order": [{"state": "the surface before the step", "is": "a minimum", "lengths_Å": {"Ge49–Ge52": 2.52}, "bonded_neighbours_Å": {"Ge49": "Cl73 2.15, Ge41 2.45, Ge42 2.45, Ge52 2.52", "Ge52": "Cl76 2.15, Ge44 2.45, Ge45 2.45, Ge49 2.52"}, "loewdin_charges_e": {"Ge49": 0.32, "Ge52": 0.32, "mean of all atoms": 0.03}, "gap_eV": {"r²SCAN+rVV10": 1.32, "HSE06-D3(BJ)": 1.74}, "band_edges_from_the_vacuum_eV": {"r²SCAN+rVV10": {"highest_filled": -6.41, "lowest_empty": -5.09}, "HSE06-D3(BJ)": {"highest_filled": -6.68, "lowest_empty": -4.93}}, "dipole_e_Å": -1.13}, {"state": "the arriving gas", "is": "a molecule of HCl", "lengths_Å": {"Cl81–H82": 1.28}, "stiff_vibrations_per_cm": [2972], "bonded_neighbours_Å": {"Cl81": "H82 1.28", "H82": "Cl81 1.28"}, "loewdin_charges_e": {"Cl81": -0.19, "H82": 0.28, "mean of all atoms": 0.05}, "homo_lumo_gap_eV": {"r²SCAN+rVV10": 7.77, "HSE06-D3(BJ)": 8.29}}, {"state": "the path's start", "is": "a minimum", "energy_eV": -0.15, "lengths_Å": {"Ge49–Cl81": 5.22, "Ge52–H82": 3.96, "Cl81–H82": 1.28, "Ge49–Ge52": 2.52}, "stiff_vibrations_per_cm": [2895], "bonded_neighbours_Å": {"Ge49": "Cl73 2.15, Ge42 2.45, Ge41 2.45, Ge52 2.52", "Ge52": "Cl76 2.16, Ge44 2.45, Ge45 2.45, Ge49 2.52", "Cl81": "H82 1.28", "H82": "Cl81 1.28"}, "loewdin_charges_e": {"Ge49": 0.32, "Ge52": 0.31, "Cl81": -0.2, "H82": 0.26, "mean of all atoms": 0.03}, "gap_eV": {"r²SCAN+rVV10": 1.32, "HSE06-D3(BJ)": 1.74}, "dipole_e_Å": -1.32}, {"state": "the saddle", "is": "a saddle", "energy_eV": 1.35, "lengths_Å": {"Ge49–Cl81": 2.51, "Ge52–H82": 1.99, "Cl81–H82": 1.4, "Ge49–Ge52": 3.12}, "angles_deg": {"H82–Cl81–Ge49": 71, "Ge52–Ge49–Cl81": 72, "Cl81–H82–Ge52": 166, "Ge49–Ge52–H82": 51}, "imaginary_wavenumber_per_cm": 422, "stiff_vibrations_per_cm": [1493], "bonded_neighbours_Å": {"Ge49": "Cl73 2.20, Cl81 2.51, Ge42 2.45, Ge41 2.45", "Ge52": "Cl76 2.20, Ge44 2.44, Ge45 2.44", "Cl81": "H82 1.40, Ge49 2.51", "H82": "Cl81 1.40"}, "loewdin_charges_e": {"Ge49": 0.46, "Ge52": 0.13, "Cl81": -0.03, "H82": 0.19, "mean of all atoms": 0.03}, "gap_eV": {"r²SCAN+rVV10": 0.97, "HSE06-D3(BJ)": 1.38}, "dipole_e_Å": -1.02}, {"state": "the path's end", "is": "a minimum", "energy_eV": 0.1, "lengths_Å": {"Ge49–Cl81": 2.16, "Ge52–H82": 1.55, "Cl81–H82": 2.57, "Ge49–Ge52": 3.68}, "stiff_vibrations_per_cm": [2003], "bonded_neighbours_Å": {"Ge49": "Cl81 2.16, Cl73 2.18, Ge41 2.46, Ge42 2.46", "Ge52": "H82 1.55, Cl76 2.13, Ge45 2.41, Ge44 2.41", "Cl81": "Ge49 2.16", "H82": "Ge52 1.55"}, "loewdin_charges_e": {"Ge49": 0.55, "Ge52": 0.43, "Cl81": -0.2, "H82": -0.1, "mean of all atoms": 0.03}, "gap_eV": {"r²SCAN+rVV10": 1.32, "HSE06-D3(BJ)": 1.74}, "dipole_e_Å": -1.15}]}, "structures": {"about": "Positions in Å of the reacting groups and the atoms that hold them, with the vacuum along +z. The minima and saddles are r²SCAN+rVV10's. The slab is periodic in its plane, so two bonded atoms may be printed a cell apart.", "the path's start": "Ge41 4.30 4.18 14.01; Ge42 7.14 7.01 14.01; Ge44 7.01 1.47 14.01; Ge45 9.84 4.31 14.00; Ge49 6.18 5.14 15.26; Ge52 7.96 3.36 15.24; Cl73 5.69 5.63 17.29; Cl76 8.47 2.83 17.28; Cl81 8.47 5.60 19.92; H82 8.33 4.82 18.91", "the saddle": "Ge41 4.27 4.10 13.96; Ge42 7.21 7.04 13.97; Ge44 7.05 1.49 14.00; Ge45 9.82 4.27 14.00; Ge49 5.82 5.50 15.26; Ge52 8.02 3.29 15.32; Cl73 4.36 6.94 16.07; Cl76 9.03 2.28 16.99; Cl81 6.33 5.00 17.67; H82 7.13 4.19 16.85", "the path's end": "Ge41 4.30 4.17 14.04; Ge42 7.15 7.01 14.04; Ge44 7.02 1.37 13.96; Ge45 9.95 4.30 13.96; Ge49 5.68 5.63 15.46; Ge52 8.28 3.04 15.16; Cl73 4.22 7.10 16.13; Cl76 8.74 2.57 17.19; Cl81 6.29 5.02 17.44; H82 7.18 4.13 15.19"}, "run_times": ["search for the step's paths with the learned potential PET-MAD and D3(BJ) (82 atoms): 987 s on 16 vCPUs (Intel Xeon).", "starts for a second search with the learned potential PET-MAD and D3(BJ) (82 atoms): 246 s on 8 vCPUs (AMD EPYC).", "searches for saddles and their ends with a learned potential, and not DFT (82 atoms): 46 s on one shared H100.", "single points on a second search's paths with the learned potential PET-MAD and D3(BJ) (82 atoms): 35 s on 4 vCPUs (AMD EPYC).", "r²SCAN+rVV10 relaxation, with the learned potential PET-MAD choosing the steps, 4 runs (80 to 82 atoms): 51 to 101 s each on 16 vCPUs (AMD EPYC, AMD EPYC 9755).", "r²SCAN+rVV10 single point, with a search for lower electronic states, 7 runs (80 to 82 atoms): 97 to 261 s each on 16 vCPUs (AMD EPYC, AMD EPYC 9755).", "r²SCAN+rVV10 relaxation of a molecule in the DFT code, with the learned potential PET-MAD choosing the steps (2 atoms): 11 s on 8 vCPUs (AMD EPYC).", "r²SCAN+rVV10 single point of a molecule in the DFT code, with a search for lower electronic states (2 atoms): 14 s on 8 vCPUs (AMD EPYC).", "r²SCAN+rVV10 search for saddles and their ends in the DFT code, with the learned potential PET-MAD choosing the steps (82 atoms): 574 s on 16 vCPUs (AMD EPYC).", "rev-vdW-DF2 single point, with a search for lower electronic states, 2 runs (80 to 82 atoms): 101 to 231 s each on 16 vCPUs (AMD EPYC, AMD EPYC 9755).", "RPBE single point, with a search for lower electronic states, 2 runs (80 to 82 atoms): 59 to 141 s each on 16 vCPUs (AMD EPYC, AMD EPYC 9755).", "HSE06-D3(BJ) single point, with a search for lower electronic states (82 atoms): 21 s on one H100.", "ωB97M-V single point, with a search for lower electronic states (82 atoms): 55 s on one H100.", "rev-vdW-DF2 single point of a molecule in the DFT code, with a search for lower electronic states (2 atoms): 8 s on 8 vCPUs (AMD EPYC).", "RPBE single point of a molecule in the DFT code, with a search for lower electronic states (2 atoms): 5 s on 8 vCPUs (AMD EPYC).", "HSE06-D3(BJ) single point of a molecule in the DFT code, with a search for lower electronic states (2 atoms): 11 s on 8 vCPUs (AMD EPYC).", "HSE06-D3(BJ) single point, with a search for lower electronic states (80 atoms): 24 s on one H200.", "rev-vdW-DF2 single points on 3 structures in the DFT code, with a search for lower electronic states (82 atoms): 325 s on 16 vCPUs (AMD EPYC).", "RPBE single points on 3 structures in the DFT code, with a search for lower electronic states (82 atoms): 240 s on 16 vCPUs (AMD EPYC).", "HSE06-D3(BJ) single points on 3 structures in the DFT code, with a search for lower electronic states (82 atoms): 60 s on one H200.", "r²SCAN+rVV10 force constants by finite differences in the DFT code, 4 runs (80 to 82 atoms): 542 to 703 s each on 16 vCPUs (AMD EPYC).", "r²SCAN+rVV10 force constants by finite differences in the DFT code (2 atoms): 21 s on 8 vCPUs (AMD EPYC).", "single points of a molecule or a capped cluster in HSE06-D3(BJ), ωB97M-V, r²SCAN+rVV10, in a triple-zeta basis, in the DFT code, 5 runs (23 to 25 atoms): 15 to 49 s each on 16 vCPUs (AMD EPYC, AMD EPYC 9755).", "single points of a molecule or a capped cluster in HSE06-D3(BJ), ωB97M-V, r²SCAN+rVV10, in a triple-zeta basis, in the DFT code (2 atoms): 4 s on 8 vCPUs (AMD EPYC)."]}